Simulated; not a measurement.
{"formula": "La6Mg23S", "space_group": "Fm-3m", "property": "optical response and colour of a metal", "method": {"name": "r²SCAN", "program": "dft", "known_error": "In our tests on 21 metals, its reflectance near 633 nm missed the measured one by 4 percentage points in the median, but by 19 to 28 in copper, TiN and AuAl₂, and in an earlier test by 38 in VN."}, "notes": ["The spectrum is that of independent particles, without local fields or spin–orbit coupling. The free electrons' damping isn't calculated, but taken as 0.1 eV. The transitions between bands are smeared by 0.1 eV, and their lifetimes, which would smooth peaks and dips, are left out.", "A reflectance is a flat surface's at normal incidence, and the colour is that of its mirror reflection in daylight. They and ε are means over polarisations. The film is free-standing and has that mean ε, and the sunlight is AM1.5G. The sphere is far smaller than the wavelength, and a value for a range is a mean over photon energy. The dip is the lowest clear local minimum from 390 to 750 nm, and its place is only rough.", "r²SCAN misplaces the f levels of La, so the transitions from or to them are unreliable.", "The lowest plasmon is taken as the first energy at which ε₁ rises through zero with an ε₂ under 2, or under 5 if that zero is sharp. The strongest peak of energy loss can lie far higher. Over 8 eV ε₁ often grazes zero, so the plasmon can be many eV wide, and another zero could have counted. Its energy hasn't been tested against measurement."], "structure": {"cell": {"a": 14.593}, "sites": [["La", "24e", 0.2983, 0, 0], ["Mg", "4a", 0, 0, 0], ["Mg", "24d", 0, 0.25, 0.25], ["Mg", "32f", 0.122, 0.122, 0.122], ["Mg", "32f", 0.3274, 0.3274, 0.3274], ["S", "4b", 0.5, 0.5, 0.5]], "relaxed_in": "r²SCAN", "starting_structure": "a guess, made by putting other elements into another crystal's structure, and relaxing or resizing it with learned potentials"}, "values": {"unscreened_plasma_energy_of_free_electrons_eV": 2.05, "lowest_plasmon_eV": 10.68, "interband_onset_eV": null, "reflectance_percent": {"450 nm": 57, "550 nm": 69, "633 nm": 72, "650 nm": 72}, "permittivity_at_633_nm": {"ε1": -16, "ε2": 19}, "dip_in_reflectance": {"wavelength_nm": 460, "reflectance_percent": 57}, "interband_ε2": {"0.5 eV": 60, "0.75 eV": 73, "1 eV": 56, "1.25 eV": 41, "1.5 eV": 35, "2 eV": 18, "3 eV": 10, "5 eV": 3.4}, "plasmonic_quality_−ε1/ε2_at_633_nm": 0.84, "colour_CIELAB": {"L*": 86, "a*": -1, "b*": 9, "C*": 9}, "sunlight_absorbed_by_an_opaque_piece_percent": 32, "daylight_through_a_10_nm_film_percent": 27, "absorption_of_a_small_sphere_in_water_um2_per_um3": {"400 to 700 nm": 19, "700 to 1350 nm": 3.6}, "mean_interband_ε2_from_800_to_2500_nm": 54}, "ground_state": {"method": "r²SCAN", "program": "dft", "energy_above_hull_meV_per_atom": 0, "magnetic_order": "none"}, "notes_on_the_results": {"notes": ["The mean ε₁ first rises through zero at 0.40 eV, but with an ε₂ of 68 that is too damped to count as a plasmon. The lowest zero that is sharp, or has little loss, is the plasmon at 10.68 eV.", "The mean ε₂ of the transitions between bands is already over 1 at 0.3 eV, the lowest energy that is looked at, so no onset is given. A clear window, in which it stays under 1 just above the plasmon, is looked for only where the plasmon lies under 5 eV.", "The absorption of a small sphere of it in water has no strong, clear peak between 0.5 and 5 eV, but rises to 155 μm² per μm³ by 5 eV. The sphere's plasmon needs ε₁ near −3.5 and a small ε₂."]}, "run_times": {"this_property": ["r²SCAN single point with independent-particle optics (30 atoms, 5×5×5 k-mesh, 437 bands, k·p interpolation between the k-points): 78 s on 16 vCPUs (AMD EPYC)."]}}